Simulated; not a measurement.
{"formula": "Mg8Au2In", "space_group": "C2/m", "property": "electric field gradients and quadrupole couplings", "method": {"name": "r²SCAN", "program": "dft", "known_error": "These runs use's own PAW data, which differ from the ground state's."}, "notes": ["The gradients are for atoms at rest. Vzz is the tensor's principal value of largest size. A coupling is the size of eQVzz/h, for the isotope's tabulated quadrupole moment Q (Stone, IAEA, INDC(NDS)-0833, 2021). A site's number counts its element's sites in the structure's order.", "Spin–orbit coupling is left out, which can move the gradients at and beside Au and In. In our tests it moved some heavy elements' by next to nothing, and Bi's in Bi₂Se₃ by over half."], "caution": "Some of these results are doubtful; see the notes after them.", "structure": {"cell": {"a": 8.091, "b": 12.392, "c": 5.001, "beta": 106.25}, "sites": [["Mg", "4g", 0, 0.2425, 0], ["Mg", "4i", 0.3883, 0, 0.2003], ["Mg", "8j", 0.1969, 0.1265, 0.5858], ["Au", "4h", 0, 0.3126, 0.5], ["In", "2a", 0, 0, 0]], "relaxed_in": "r²SCAN", "starting_structure": "a calculated one from the Alexandria database"}, "values": {"sites": {"Mg1": {"Vzz_1e21_V_per_m2": -2.76, "asymmetry": 0.81, "isotope": "25Mg", "quadrupole_coupling_size_MHz": 13.3, "highest_NQR_line_MHz": 3.63}, "Mg2": {"Vzz_1e21_V_per_m2": 0.97, "asymmetry": 0.74, "isotope": "25Mg", "quadrupole_coupling_size_MHz": 4.65, "highest_NQR_line_MHz": 1.28}, "Mg3": {"Vzz_1e21_V_per_m2": 1.38, "asymmetry": 0.88, "isotope": "25Mg", "quadrupole_coupling_size_MHz": 6.66, "highest_NQR_line_MHz": 1.8}, "Au": {"Vzz_1e21_V_per_m2": 10.6, "asymmetry": 0.52, "Vzz_axis": "at 68° to its shortest bond (to Mg)", "isotope": "197Au", "quadrupole_coupling_size_MHz": 140, "highest_NQR_line_MHz": 73.1}, "In": {"Vzz_1e21_V_per_m2": 4.3, "asymmetry": 0.63, "isotope": "115In", "quadrupole_coupling_size_MHz": 80.3, "highest_NQR_line_MHz": 12.9}}}, "ground_state": {"method": "r²SCAN", "program": "dft", "energy_above_hull_meV_per_atom": 69, "magnetic_order": "none"}, "notes_on_the_results": {"notes": ["By Löwdin's projections in the DFT code, Au's d orbitals hold 9.84 electrons, and dxy + dx²−y² − (dxz + dyz)/2 − dz² is −0.02, with z along the axis of Vzz. These counts move charge from anions to cations, so they compare only between sites with like neighbours, and to about 0.03 electron. A positive imbalance makes Vzz more positive, but uneven p orbitals, which aren't counted, often outweigh it.", "The gradient at Au is less sure than the known error says. Those of linear gold(I) were 11 to 38% too small, and those of square-planar gold(III) up to 1.9 mm/s off, most of all where the measured one is near zero.", "At Mg1, Mg2, Mg3 and In, a coarser mesh of k-points may change the gradient by up to a quarter, or by 0.04 × 10²¹ V/m² where it is small.", "Where the asymmetry is near 1, Vzz's sign and axis say little."]}, "run_times": {"this_property": ["r²SCAN single point with electric field gradients (11 atoms, 896 k-points): 3.1 min on 4 vCPUs (Intel Xeon).", "r²SCAN single point with electric field gradients on a coarser k-mesh as a check (11 atoms, 360 k-points): 80 s on 4 vCPUs (Intel Xeon).", "r²SCAN single point (11 atoms, 360 k-points): 8 s on 16 vCPUs (AMD EPYC).", "Together these used 20 vCPU-minutes."]}}